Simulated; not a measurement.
{"formula": "Ce3NiSi3", "space_group": "Imm2", "property": "band gap", "method": {"name": "HSE06, without phonons or spin–orbit coupling", "program": "dft", "known_error": "In our tests HSE06 closed several narrow gaps, of up to 0.3 eV, and an optical one of 0.75 eV. A zero can also be false where the real crystal has a lower symmetry."}, "notes": ["The remaining notes are on the crystal's structure and ground state.", "r²SCAN leaves the 4f electron of trivalent Ce at the Fermi level, which can make an insulator a metal. A partly filled 4f shell has several states in r²SCAN, and a calculation can end in one that is up to 0.1 eV per atom above the lowest.", "r²SCAN can give a metal moments that are too large, or that the real one lacks, and can choose the wrong order."], "caution": "The crystal's structure or ground state is in some doubt; see the notes after the results.", "structure": {"cell": {"a": 4.024, "b": 4.261, "c": 17.99}, "sites": [["Ce", "2a", 0, 0, 0], ["Ce", "2a", 0, 0, 0.3674], ["Ce", "2b", 0, 0.5, 0.6792], ["Ni", "2b", 0, 0.5, 0.1141], ["Si", "2a", 0, 0, 0.5489], ["Si", "2a", 0, 0, 0.818], ["Si", "2b", 0, 0.5, 0.2389]], "relaxed_in": "r²SCAN", "starting_structure": "a calculated one from the Alexandria database"}, "values": {"band_gap_eV": 0.0}, "ground_state": {"method": "r²SCAN", "program": "dft", "energy_above_hull_meV_per_atom": 19, "band_gap_eV": 0.0, "magnetic_order": "ferromagnetic", "kind_of_order_is_decided_in_this_method": false}, "notes_on_the_results": {"notes": ["Neither spin has a gap at the Fermi level in HSE06.", "The remaining notes are on the crystal's structure and ground state.", "Learned potentials relaxed some other structures of this formula and put them higher, and DFT didn't calculate them, so one may still be lower.", "The magnetic order is undecided, since the lowest states are too close to rank with confidence."]}, "run_times": {"this_property": ["HSE06 single point with band energies, with its SCF unconverged, 3 runs (7 atoms, 147 k-points, bands at 16 k-points, spin-polarised): 77 s to 4.8 min each on 16 vCPUs (Intel Xeon), summing to 9.2 min.", "HSE06 single point with band energies (7 atoms, 147 k-points, bands at 16 k-points, spin-polarised): 37 min on 16 vCPUs (Intel Xeon).", "PBEsol+U single point, 2 runs (7 atoms, 25 k-points, spin-polarised): 24 s to 1.9 min each on 4 vCPUs (Intel Xeon).", "PBEsol+U search for the lowest filling of the orbitals (7 atoms, 25 k-points, spin-polarised, light settings): 31 s on 4 vCPUs (Intel Xeon).", "Together these used 13 vCPU-hours."]}}